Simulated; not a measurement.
{"formula": "TaNbRhCu", "space_group": "Pmmm", "property": "Bader charges", "method": {"name": "r²SCAN, with Bader's analysis of the density", "program": "our DFT code", "known_error": "In our tests on over 100 crystals, our DFT code's and VASP's mean charges of an element differed by 0.01 e in the median, and by about 0.3 e at most, in perchlorates, where our DFT code's match a calculation with all the electrons."}, "notes": ["A Bader charge is not an oxidation state: in a salt it's usually smaller, and in an alloy it also counts how the atoms share the space.", "Our own script averages the atoms' charges, and gives any maximum of the density on a bond between two like atoms of a non-metal or metalloid to those atoms.", "Electrons between the atoms, as in an electride, count as an atom's unless the density has a maximum there.", "The values leave out spin–orbit coupling."], "structure": {"cell": {"a": 3.882, "b": 3.954, "c": 3.948}, "sites": [["Ta", "1a", 0, 0, 0], ["Nb", "1d", 0.5, 0, 0.5], ["Rh", "1f", 0.5, 0.5, 0], ["Cu", "1g", 0, 0.5, 0.5]], "relaxed_in": "r²SCAN", "starting_structure": "a calculated one from the Alexandria database"}, "values": {"mean_charges_e": {"Ta": 0.86, "Nb": 0.81, "Rh": -1.16, "Cu": -0.52}, "mean_basin_volumes_Å3": {"Ta": 14.7, "Nb": 14.2, "Rh": 18.3, "Cu": 13.4}}, "ground_state": {"method": "r²SCAN", "program": "our DFT code", "energy_above_hull_meV_per_atom": 100, "magnetic_order": "none"}, "run_times": {"this_property": ["Our DFT code, r²SCAN single point with Bader charges (4 atoms, 3,456 k-points): 63 s on 4 vCPUs (Intel Xeon)."]}}